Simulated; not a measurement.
{"formula": "Y2FeCoSi2", "space_group": "P-4m2", "property": "magnetocrystalline anisotropy and orbital moments", "method": {"name": "r²SCAN with spin–orbit coupling, in the projected form, by second variation, summed by tetrahedra", "program": "dft", "known_error": "On 20 ferromagnetic metals in our tests, given their measured structures and orders, it had the measured easy direction for 16 and the anisotropy constant within a factor of two for 10, but another order can reverse its sign. r²SCAN has no unique form for spins that can tilt. On 60 random magnets with small cells, in the DFT code but with smearing, older PAW data and coarser k-meshes, the spin–orbit part in its multicollinear form, which we trust less, differed from the projected form's by a median of 21%, and had the other sign for 6. In the projected form, second variation came within 10% of self-consistent runs for 56 of the 58 of those that had both."}, "notes": ["In the calculated order, spins are opposed in all of the Co–Fe pairs at 2.84 Å and in none of the Co–Co pairs at 4.02 Å. The real crystal's pattern can be another.", "The anisotropy is for 0 K, and includes the dipolar energy. We haven't tested the orbital moments against measurements.", "The remaining notes are on the crystal's structure and ground state.", "r²SCAN puts the magnetic metals Cr, Fe and Co too low in energy beside many of their compounds, so one that has been made can seem unstable, most of all where that element is among its competing phases.", "r²SCAN can give a metal moments that are too large, or that the real one lacks, and can choose the wrong order."], "values": {"anisotropy_constant_MJ_per_m3": 0.12, "anisotropy_energy_meV_per_magnetic_atom": 0.041, "easy_axis": "c", "direction_is_clear_of_the_k_point_error": true, "orbital_moments_μB": {"spins along c": {"Fe": 0.031, "Co": 0.048}, "spins along a": {"Fe": 0.042, "Co": 0.041}}}, "structure": {"cell": {"a": 4.023, "c": 6.545}, "sites": [["Y", "2g", 0, 0.5, 0.3194], ["Fe", "1a", 0, 0, 0], ["Co", "1b", 0.5, 0.5, 0], ["Si", "2g", 0, 0.5, 0.8163]], "relaxed_in": "r²SCAN", "starting_structure": "a calculated one from the Open Quantum Materials Database"}, "ground_state": {"method": "r²SCAN", "program": "dft", "energy_above_hull_meV_per_atom": 44, "magnetic_order": "ferrimagnetic"}, "notes_on_the_results": {"notes": ["Spin–orbit coupling is added to the collinear state by second variation. In r²SCAN the spin moments within atomic spheres are Fe 1.38, Co −1.05 μB. The magnetic atoms are taken to be those of Fe and Co.", "The easy axis is c. Spins at right angles to it, along a, cost 0.041 meV per magnetic atom more, so K = 0.123 MJ/m³, to within about 0.016 from the k-points and how they are summed.", "In meV per magnetic atom, the energy along a less that along c is made of +0.0335 from spin–orbit coupling in second variation with smearing, +0.0005 from removing the smearing and +0.0067 from the dipolar fields between the atoms (without a sample's shape). Half the change in each element's spin–orbit energy is Y +0.0303, Fe −0.0106, Co +0.0141, Si −0.0007. That splits what two elements cause together equally between them, and would add up to the first part if second order were exact.", "Orbital moments are means over a site's atoms, projected on orthogonalised (Löwdin) atomic orbitals, in second variation, and positive where parallel to the atom's spin.", "The dipolar part is summed over the spin density of the run without spin–orbit coupling. It leaves out each atom's field on itself, taking an atom to be all the points that lie nearest to it. With touching spheres as the atoms, it would be +0.0053 meV per magnetic atom, in place of +0.0067.", "In its projected form, r²SCAN sees the spin density only along the direction that is being tested, so a tilt of the spins away from that direction has no exchange field.", "The finest k-mesh has 11,664 points. The directions' energies are summed on it by tetrahedra, which have no smearing but converge more slowly with the k-mesh. The density, the spin and orbital moments and the elements' shares have a Gaussian smearing of 0.1 eV. The PAW data and the cutoff, of 561 eV, are the defaults of the DFT code."]}, "run_times": {"this_property": ["r²SCAN single point (6 atoms, 432 k-points, spin-polarised): 57 s on 4 vCPUs (Intel Xeon).", "NumPy and SciPy, dipolar sum over the spin density: 6 s on 4 vCPUs (Intel Xeon).", "r²SCAN single point with force-theorem magnetic anisotropy, continued from the converged state, 2 runs (6 atoms, 432 k-points, spin-polarised): 4.9 min (3,456-point k-mesh for the non-self-consistent bands) and 11 min (11,664-point k-mesh for the non-self-consistent bands) on 4 vCPUs (Intel Xeon).", "Together these used 66 vCPU-minutes."]}}